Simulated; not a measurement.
{"material": "amorphous Si₅₀Ba₃₃Ti₁₇ oxide", "nominal_atomic_percent": {"Ba": 12.36, "O": 62.55, "Si": 18.73, "Ti": 6.37}, "how_its_cells_were_made": "The learned potential PET-MAD-S 1.6 cooled 6 melts of about 100 atoms (starting temperature 3700 to 4300 K) at 82 to 95 K/ps, with its pressure corrected to DFT's, to 45% of their starting temperature, and then to 300 K in a few ps. VASP, in r²SCAN+rVV10 without spin, then relaxed each glass's atoms and volume at 0 K. Springs kept the hot anions from pairing. So fast a quench leaves more disorder than a real glass has, and the composition may really crystallise or unmix.", "cells": 6, "density": {"method": "The volume that VASP's r²SCAN+rVV10 gave after the learned potential's quench.", "known_error": "It was 4% from the measured density (root mean square) in 45 oxide glasses and dense films.", "g_per_cm3": 3.86}, "thermal_conductivity": {"method": "Calculated by the harmonic theory of Allen and Feldman, in r²SCAN+rVV10 without spin, by our plane-wave PAW DFT code. That relaxed each cell's atoms again at its volume, to 0.003 eV/Å, and found its force constants by perturbation theory, at 500 eV and Γ. They were interpolated to 4×4×4 wavevectors, with the long-ranged forces of the Born charges. A mode's diffusivity sums its couplings to the others by the heat flux, and we gave that sum's delta function a Gaussian's standard deviation of 1.2 to 1.3 meV, which is four spacings of the lower half of the modes. The modes have Bose–Einstein statistics, and the structure is frozen at every temperature. Anharmonicity, the long free paths of sound waves, any electrons' heat and a film's interfaces are left out.", "known_error": "It usually reads low, and it failed its check on films. For about 55 bulk oxide glasses at room temperature, it gave a median 0.8 of the measured value, and 0.65 to 1.1 for eight in ten. About a quarter of those were measured as diffusivities, which we multiplied by our own heat capacities. For 19 oxide and nitride films the median was 0.8 too, but that range was 0.5 to 1.6, and it predicted the changes between one laboratory's films no better than assuming none. In–Zn and In–Ga–Zn oxides read 0.45 to 0.75, and no oxide of Hf or Zr could be checked. Other temperatures are nearly unchecked, and the cold values can be much lower still, as Si₃N₄'s was at 100 K.", "numerical_tests": "In tests on three to fourteen oxide cells each, other k-points, a higher cutoff or HSE06 moved the value at 300 K by under 2%. Twice the atoms moved Al₂O₃'s by 2%, and SiO₂'s by −1 ± 8%. VASP's force constants, with our own sum, agreed within 3% in two cells.", "cautions": ["Some of these results are doubtful; see the notes after them."], "at_300_k_w_per_m_k": 0.567, "its_standard_error_over_the_cells": 0.01, "by_cell_at_300_k_w_per_m_k": {"1": 0.576, "2": 0.583, "3": 0.584, "4": 0.584, "5": 0.505, "6": 0.571}, "thermal_diffusivity_at_300_k_mm2_per_s": 0.303, "by_temperature_w_per_m_k": {"100 K": 0.329, "150 K": 0.423, "200 K": 0.487, "250 K": 0.533, "300 K": 0.567, "400 K": 0.615, "500 K": 0.645, "600 K": 0.664}, "notes_on_the_results": {"cautions": ["In cells 2 and 5, some interpolated modes away from Γ are imaginary, and are left out."]}}, "minimum_thermal_conductivity": {"method": "Cahill and Pohl's formula, for comparison, with the speeds of sound from Voigt's averages of VASP's r²SCAN+rVV10 elastic constants. For those a learned potential proposed how the ions follow a strain.", "known_error": "For about 75 oxides and nitrides, the value at 300 K was a median 1.0 times the measured one, and 0.7 to 1.6 for eight in ten. Such cells' Young's moduli average about a fifth under the measured ones, so the speeds are probably a tenth low.", "longitudinal_and_transverse_speeds_km_per_s": [4.47, 2.38], "at_300_k_w_per_m_k": 0.77, "at_high_temperature_w_per_m_k": 0.84}, "thermodynamics": {"method": "Our harmonic sums over the same r²SCAN+rVV10 modes of our DFT code, at constant volume.", "known_error": "They weren't checked against measurements. They leave out anharmonicity, expansion, the glass transition and the configurational entropy.", "heat_capacity_j_per_g_k": {"100 K": 0.22, "150 K": 0.311, "200 K": 0.382, "250 K": 0.439, "300 K": 0.485, "400 K": 0.551, "500 K": 0.594, "600 K": 0.623}, "vibrational_entropy_at_300_k_j_per_k_and_mole_of_atoms": 19.7, "zero_point_energy_mev_per_atom": 82.5}, "vibrations": {"method": "Our sums over the same harmonic r²SCAN+rVV10 modes and Allen–Feldman diffusivities of our DFT code, with the cells pooled. A participation ratio is 1 where all atoms share a mode's energy equally.", "known_error": "They weren't checked against measurements. In four cells of various glasses, VASP's wavenumbers agreed within about 5 cm⁻¹ (root mean square). So small a cell describes the lowest band poorly, and overstates a localised mode's participation ratio.", "columns": ["per cent of the modes", "their mean diffusivity in mm²/s", "per cent of the conductivity at 300 K", "their mean participation ratio at Γ", "per cent of the infrared intensity at Γ, by the Born charges of every cell"], "by_wavenumber_per_cm": {"0 to 100": [13.0, 0.497, 30.8, 0.18, 1.2], "100 to 200": [16.1, 0.348, 25.9, 0.39, 4.3], "200 to 300": [13.0, 0.281, 15.6, 0.39, 4.1], "300 to 400": [12.0, 0.248, 11.4, 0.38, 7.3], "400 to 500": [10.8, 0.223, 8.0, 0.38, 10.5], "500 to 600": [6.4, 0.174, 3.1, 0.27, 6.7], "600 to 700": [4.8, 0.111, 1.2, 0.21, 5.5], "700 to 800": [4.8, 0.104, 0.9, 0.15, 8.4], "800 to 900": [4.0, 0.097, 0.5, 0.11, 15.4], "900 to 1000": [6.8, 0.17, 1.3, 0.16, 18.8], "1000 to 1100": [7.2, 0.196, 1.1, 0.16, 15.3], "1100 to 1200": [1.2, 0.178, 0.1, 0.07, 2.5]}}, "dielectric_response": {"method": "Perturbation theory in r²SCAN+rVV10 by our DFT code, on a shifted 2×2×2 mesh, with the ions' part from the harmonic modes at Γ. One soft mode can dominate that part in a cell, so these are medians over every cell.", "known_error": "These weren't themselves checked against measurements. In 356 oxide cells both constants were a median 2% above those of a method in VASP, whose static constant erred by about 25% against measured oxides. That one was 1.6 to 1.8 times too high for five of nine films with much La or Zr, and only 0.4 to 0.6 of the four highest measured constants, those of Nb₂O₅, SrTa₂O₆, LaLuO₃ and a bismuth borate.", "electronic_dielectric_constant": 2.98, "static_dielectric_constant": 11.1, "mean_born_charges_e": {"Ba": 2.7, "O": -1.9, "Si": 3.24, "Ti": 3.93}}, "run_times": ["r²SCAN+rVV10 relaxation, perturbation theory with a field and Allen–Feldman sums in our DFT code, 6 runs (99 to 101 atoms): 489 to 597 s each on 16 vCPUs (AMD EPYC)."]}